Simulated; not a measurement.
{"formula": "Ti7SiN8", "space_group": "Fm-3m", "property": "a calculation that gave no result", "of": {"calculation": "a search for hops in a learned potential", "settings": {"ion": "N", "by": "interstitial"}}, "method": {"name": "a search for hops in a learned potential, for the crystal as relaxed in r²SCAN", "program": "UPET 0.3.1, and the DFT code"}, "structure": {"cell": {"a": 8.403}, "sites": [["Ti", "4a", 0, 0, 0], ["Ti", "24d", 0, 0.25, 0.25], ["Si", "4b", 0.5, 0.5, 0.5], ["N", "8c", 0.25, 0.25, 0.25], ["N", "24e", 0.2688, 0, 0]], "relaxed_in": "r²SCAN", "starting_structure": "an ordered model of a disordered alloy, made by putting other elements into a structure from the Materials Project or the Crystallography Open Database and relaxing it with the learned potential PET-OMat"}, "ground_state": {"method": "r²SCAN", "program": "dft", "energy_above_hull_meV_per_atom": 175, "magnetic_order": "none"}, "notes_on_the_results": {"notes": ["No barrier is given for interstitial N, since the search in the learned potential failed to reach the saddle of a hop that may decide the barrier, and a second search, in PET-OMat, gave no sound path either. So DFT had no sound path to calculate. The search ran in the learned potential PET-MAD, in a supercell of 64 atoms that repeats every 8.4 Å, with the crystal's lattice held. The interstitial and its saddles were then relaxed again in a cell of 256 atoms (14.6 Å), whose energies are given. The interstitial can rest in several forms. Form A is at (0.04, 0.04, 0.35), with 1 Si at 1.71 Å, 2 Ti at 1.96 to 2.00 Å and 1 N at 1.37 Å. Form B, which is 0.72 eV higher, is at (0.09, 0.41, 0.41), with 4 Ti at 1.76 to 1.95 Å and 4 N at 2.23 to 2.47 Å. Energies are counted from the interstitial's lowest form. The interstitial's lowest hops are one from form A to form B, in which 2 atoms move together, by 3.17 and 2.10 Å, with its saddle at 1.47 eV in the smaller cell; one from form A to form A, in which 2 atoms move together, by 0.86 and 0.86 Å, at 1.97 eV. A saddle that is given only for the smaller cell couldn't be followed into the larger. Of 33 candidate hops, 2 were followed to a saddle. As the potential relaxes them, without DFT, the hops that it followed to a saddle cross the crystal in all three directions at 1.47 eV, which is at best an upper limit. That figure doesn't count as a value. As the potential relaxes it, a form of the interstitial has equivalent places 0.7 Å apart, which the search counts as one. No saddle was sought for the step between them, so if the path needs that step, the barrier may be higher. Halfway along, and roughly relaxed by the potential in the smaller cell, one hop whose saddle wasn't reached lies at 0.63 eV (though its saddle is probably over 0.70). The search broke down there, so that is no result. Its band had its highest image at 31.79 eV when given up, which is no result either. The search was then repeated with PET-OMat as the potential. As the potential relaxes them, without DFT, the hops that it followed to a saddle cross the crystal in the (1 −1 1) plane at 1.79 eV, which is at best an upper limit. That figure doesn't count as a value. As the potential relaxes it, a form of the interstitial has equivalent places 0.7 Å apart, which the search counts as one. No saddle was sought for the step between them, so if the path needs that step, the barrier may be higher. Halfway along, and roughly relaxed by the potential in the smaller cell, one hop whose saddle wasn't reached lies at 0.24 eV (though its saddle is probably over 0.53). The search broke down there, so that is no result. Its band had its highest image at 32.05 eV when given up, which is no result either. Every barrier, place, length and energy here, but the perfect crystal's, comes from structures that the learned potential relaxed and DFT didn't. Fixed settings of the search for hops, unless a run says otherwise: BFGS relaxes the defect's forms to 0.015 eV/Å or for 150 steps, whichever comes first. A band starts with 5 to 9 images between its ends, and has springs of 1 eV/Å² and the improved tangent. FIRE moves it to 0.3 eV/Å or for 25 steps, and then, with its top image climbing and looser limits for the others, to 0.04 eV/Å or for 80 steps. A band that passes a resting place is split there. A top image that hasn't settled is then moved on its own, by BFGS. A hop is given up if its ends relax to other places, if over 0.12 eV/Å is left on its top image, or if an atom jumps over 2.2 Å between images. In a larger cell BFGS relaxes each form and saddle to 0.01 eV/Å or for 110 steps, with a saddle kept from moving along its band. Any band still running 120 minutes into the search is stopped, and so is any relaxation at 180 minutes. Within one search, any second potential only recalculates the energies, with no atom moved, and its figures aren't given here."]}, "run_times": {"this_calculation": ["The learned potential PET-MAD, relaxations and nudged elastic bands for an interstitial's hops (65 atoms, at least 2 paths, minima and saddles relaxed again with 257 atoms): 59 min on 16 vCPUs (AMD EPYC).", "The learned potential PET-OMat, relaxations and nudged elastic bands for an interstitial's hops (65 atoms, at least 4 paths, minima and saddles relaxed again with 257 atoms): 55 min on 16 vCPUs (Intel Xeon).", "Together these used 30 vCPU-hours."]}}